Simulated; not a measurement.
{"formula": "Ca2YTaO6", "space_group": "P2_1/c", "property": "band gap", "method": {"name": "HSE06, without phonons or spin–orbit coupling, but for the values that name the coupling", "program": "dft"}, "notes": ["The change that spin–orbit coupling makes to the gap is from HSE06 made self-consistent with it.", "Coordinates of k are in the reciprocal axes of the conventional cell."], "structure": {"cell": {"a": 5.585, "b": 5.814, "c": 9.792, "beta": 124.7}, "sites": [["Ca", "4e", 0.2613, 0.0537, 0.7465], ["Y", "2a", 0, 0, 0], ["Ta", "2d", 0.5, 0, 0.5], ["O", "4e", 0.1539, 0.0486, 0.2668], ["O", "4e", 0.2651, 0.6835, 0.0544], ["O", "4e", 0.3876, 0.215, 0.0659]], "relaxed_in": "r²SCAN", "starting_structure": "a calculated one from the Alexandria database"}, "values": {"band_gap_eV": 5.7, "gap_type": "indirect", "valence_top_at": "zone-boundary point k = (0.5, 0, 0)", "conduction_bottom_at": "Γ", "least_direct_gap_eV": 5.75, "least_direct_gap_at": "Γ", "band_gap_with_spin_orbit_eV": 5.67, "gap_type_with_spin_orbit": "indirect, but nearly direct", "least_direct_gap_with_spin_orbit_eV": 5.69}, "ground_state": {"method": "r²SCAN", "program": "dft", "energy_above_hull_meV_per_atom": 2, "band_gap_eV": 4.6, "band_gap_with_spin_orbit_eV": 4.56, "magnetic_order": "none"}, "notes_on_the_results": {"on_the_method": {"known_error": "In our tests on 35 oxides of early transition metals to which it gave over 4 eV, HSE06's gap was always wider than the measured one, mostly an edge of absorption, by 1.0 eV on average."}}, "run_times": {"this_property": ["HSE06 single point with band energies, 2 runs (20 atoms): 15 s (18 k-points, bands at 1 k-point) and 25 s (24 k-points, bands at 5 k-points) on 16 vCPUs (AMD EPYC).", "HSE06+SOC single point with band energies (20 atoms, 18 k-points, bands at 1 k-point): 2.6 min on 16 vCPUs (AMD EPYC).", "Together these used 52 vCPU-minutes."]}}